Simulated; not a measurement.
{"formula": "Ba4AgSb3O12", "space_group": "Im-3m", "property": "spin–orbit splittings at the band edges", "method": {"name": "r²SCAN with spin–orbit coupling", "program": "dft", "known_error": "In our tests on 11 semiconductors with no atom heavier than tellurium, r²SCAN's split-off energies were typically 5% under the measured ones (in Carrier and Wei, arXiv:cond-mat/0403409), while its gaps are usually too narrow, and its spin splittings have had only one test against measurement (Sakano et al., arXiv:1205.3005)."}, "notes": ["The bands, and so the gap, were made self-consistent with spin–orbit coupling, with no atom moved.", "The crystal has an inversion, which with time reversal keeps every level twofold, so no band's spins are split.", "The remaining notes are on the crystal's structure and ground state.", "r²SCAN puts Cu's and Ag's filled d levels too high, so such a compound's gap is typically 0.8 to 1.5 eV too narrow, and can close."], "structure": {"cell": {"a": 8.362}, "sites": [["Ag", "2a", 0, 0, 0], ["Ba", "8c", 0.25, 0.25, 0.25], ["Sb", "6b", 0, 0.5, 0.5], ["O", "12d", 0.25, 0, 0.5], ["O", "12e", 0.2739, 0, 0]], "relaxed_in": "r²SCAN", "starting_structure": "a calculated one from the Alexandria database"}, "values": {"r²SCAN_gap_without_the_coupling_eV": 0.42, "r²SCAN_gap_with_the_coupling_eV": 0.4, "valence_top_at": "Γ", "conduction_bottom_at": "Γ", "valence_spin_splitting_meV": 0, "valence_spin_splitting_coefficient_α_eV_Å": 0, "conduction_spin_splitting_meV": 0, "conduction_spin_splitting_coefficient_α_eV_Å": 0}, "ground_state": {"method": "r²SCAN", "program": "dft", "energy_above_hull_meV_per_atom": 0, "magnetic_order": "none"}, "notes_on_the_results": {"notes": ["Without the coupling, neither edge is a threefold level that lies clear of the other bands, so no split-off energy is given."]}, "run_times": {"this_property": ["r²SCAN+SOC single point with band energies (20 atoms, 4×4×4 k-mesh, with a search for the band edges over many further k-points): 16 s on 16 vCPUs (AMD EPYC)."]}}